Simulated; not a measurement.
{"formula": "RbK2TlBr4", "space_group": "P2/m", "property": "spin–orbit splittings at the band edges", "method": {"name": "r²SCAN with spin–orbit coupling", "program": "dft", "known_error": "In our tests on 11 semiconductors with no atom heavier than tellurium, r²SCAN's split-off energies were typically 5% under the measured ones (in Carrier and Wei, arXiv:cond-mat/0403409), while its gaps are usually too narrow, and its spin splittings have had only one test against measurement (Sakano et al., arXiv:1205.3005)."}, "notes": ["The bands, and so the gap, were made self-consistent with spin–orbit coupling, with no atom moved.", "The crystal has an inversion, which with time reversal keeps every level twofold, so no band's spins are split.", "Coordinates of k are in the reciprocal axes of the conventional cell.", "The remaining notes are on the crystal's structure and ground state.", "Without spin–orbit coupling, the gap in r²SCAN+rVV10 of a halide of Tl or Pb is typically about 10% too narrow.", "With spin–orbit coupling a gap in r²SCAN+rVV10 is usually too narrow, so it needn't be nearer the real one than the gap without."], "structure": {"cell": {"a": 8.094, "b": 4.677, "c": 8.161, "beta": 109.3}, "sites": [["Rb", "1a", 0, 0, 0], ["K", "1f", 0, 0.5, 0.5], ["K", "1g", 0.5, 0, 0.5], ["Tl", "1e", 0.5, 0.5, 0], ["Br", "2m", 0.2504, 0, 0.7415], ["Br", "2n", 0.2572, 0.5, 0.2607]], "relaxed_in": "r²SCAN+rVV10", "starting_structure": "a calculated one from the Alexandria database"}, "values": {"r²SCAN_gap_without_the_coupling_eV": 4.2, "r²SCAN_gap_with_the_coupling_eV": 3.91, "valence_top_at": "zone-boundary point k = (0, 0, 0.5)", "conduction_bottom_at": "zone-boundary point k = (0.5, 0, 0)", "valence_spin_splitting_meV": 0, "valence_spin_splitting_coefficient_α_eV_Å": 0, "conduction_spin_splitting_meV": 0, "conduction_spin_splitting_coefficient_α_eV_Å": 0}, "ground_state": {"method": "r²SCAN+rVV10", "program": "dft", "energy_above_hull_meV_per_atom": 11, "magnetic_order": "none"}, "notes_on_the_results": {"notes": ["Without the coupling, neither edge is a threefold level that lies clear of the other bands, so no split-off energy is given."]}, "run_times": {"this_property": ["r²SCAN single point, 2 runs (8 atoms): 6 s (140 k-points) and 7 s (32 k-points) on 4 vCPUs.", "r²SCAN single point with band energies (8 atoms, 32 k-points, bands at 97 k-points): 9 s on 16 vCPUs (Intel Xeon).", "r²SCAN single point with band energies (8 atoms, 32 k-points, bands at 28 k-points): 14 s on 4 vCPUs (Intel Xeon).", "r²SCAN+SOC single point with band energies (8 atoms, 32 k-points, with a search for the band edges over many further k-points): 8 s on 16 vCPUs (Intel Xeon).", "Together these used 6.3 vCPU-minutes."]}}